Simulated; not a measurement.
{"formula": "Ru2Ge3", "space_group": "Pbcn", "property": "orbital make-up of the electronic states", "method": {"name": "r²SCAN, with Löwdin's projections of the states", "program": "our DFT code", "known_error": "In our tests on 61 crystals, our DFT code and VASP agreed within 0.05 eV on a centre and 1 point on a share nine times in ten, but another choice of orbitals often changes a share by 10 to 60% of itself, and typically moves a centre by 0.1 eV, or by 0.3 for an early metal's d and 0.7 for a metal's p."}, "notes": ["Our DFT code projects the states on free atoms' orbitals, made orthogonal by Löwdin's method, and our own script averages over energy, so counts and shares are approximate.", "A shell's centre is the mean energy of the middle 80% of its filled states, over all its element's atoms, and its marks are the means around their 10% and 90% points. Its count includes its share of the bonds, so a formally empty shell has one too.", "Energies are from the valence-band top, and states are counted down to −12 eV, or −17 for Ge 4s and Ge 4p. A shell may have gaps between its marks, so its centre is a mean and needn't be a level. Weight in a distant band can pull a mark far out, and the centre too.", "The shares of the highest filled and the lowest empty state are means over any states that are degenerate with them. Those within 0.3 eV can differ, since a flatter band nearby can outweigh that state.", "The rest of the states lies in shells that aren't named, such as most elements' outer s, or in no orbital, as between the atoms. Most metals' empty p shells aren't projected on, so their neighbours' counts and shares take in part of that weight.", "The remaining notes are on the crystal's structure and ground state.", "In an intermetallic compound, boride, carbide or silicide of a transition metal, the gap in r²SCAN can be too wide as well as too narrow."], "values": {"filled_shells": {"Ru 4d": {"electrons_per_atom": 7.5, "centre_eV": -2.75, "lower_mark_eV": -5.8, "upper_mark_eV": -0.9}, "Ge 4s": {"electrons_per_atom": 1.4, "centre_eV": -8.9, "lower_mark_eV": -11.6, "upper_mark_eV": -3.8}, "Ge 4p": {"electrons_per_atom": 2.5, "centre_eV": -4.0, "lower_mark_eV": -8.7, "upper_mark_eV": -1.4}}, "shares_within_0.3_eV_of_the_valence_band_top_percent": {"Ge 4p": 68, "Ru 4d": 16, "Ge 4s": 10, "the rest": 6}, "shares_within_0.3_eV_of_the_conduction_band_bottom_percent": {"Ru 4d": 72, "Ge 4p": 19, "Ge 4s": 7, "the rest": 2}, "shares_of_the_highest_filled_state_percent": {"Ge 4p": 75, "Ge 4s": 11, "Ru 4d": 9, "the rest": 6}, "shares_of_the_lowest_empty_state_percent": {"Ru 4d": 76, "Ge 4p": 19, "Ge 4s": 2, "the rest": 3}}, "structure": {"cell": {"a": 11.462, "b": 9.248, "c": 5.726}, "sites": [["Ru", "4c", 0, 0.0434, 0.25], ["Ru", "4c", 0, 0.5741, 0.25], ["Ru", "8d", 0.2462, 0.1877, 0.2414], ["Ge", "8d", 0.074, 0.2158, 0.9591], ["Ge", "8d", 0.1344, 0.3989, 0.4025], ["Ge", "8d", 0.1749, 0.0666, 0.5878]], "relaxed_in": "r²SCAN", "starting_structure": "a calculated one from the Materials Project"}, "ground_state": {"method": "r²SCAN", "program": "our DFT code", "energy_above_hull_meV_per_atom": 0, "magnetic_order": "none"}, "run_times": {"this_property": ["Our DFT code, r²SCAN single point with density of states (40 atoms, 60 k-points, 300-point k-mesh for the density of states): 2.1 min on 16 vCPUs (AMD EPYC)."]}}